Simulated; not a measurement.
{"material": "amorphous SiO₂/largely crystalline HfO₂ with an oxide layer of 50% Lu and 50% Sc", "family": "dipole layers between amorphous silica and largely crystalline hafnia", "design": {"dopant": "Sc", "codopant": "Lu", "share": 50}, "added_cations_1e14_per_cm2": {"Lu": 3.63, "Sc": 3.63}, "method": "Learned potentials made this structure. NEP89 quenched the two films, and PET-MAD relaxed them, and then, with every mass set to 25 u, melted the middle of the stack at 5000 K, held it at 3200 K for 4.5 ps, cooled it to 1400 K in 9 ps and then to 100 K, and relaxed it. r²SCAN at 500 eV (PAW, Γ point, dipole correction) then relaxed it for up to 12 steps, towards 0.12 eV/Å. Atoms tagged 0 stayed where the potentials put them, and those tagged 2 moved as one body. The undoped stacks' and crystalline oxides' values were calculated beforehand in the DFT code, with the same PAW files. A threshold shift is the vacuum step of a blank, which is the same stack with a layer of HfO₂, less this stack's.", "check_against_measurements": "This method missed its check: for six elements, differences between mean shifts were 0.32 V off, where 0.25 was allowed and predicting no change gives 0.44. That supports a large change's direction, and not its size. The other quantities are unchecked. No measured shift was compared for Lu. Measured with Sc alone, in other stacks: −0.05 V for a whole film of its oxide, with fixed charge taken out (Adachi et al., ECS Transactions 11(4), 157, 2007).", "limits": "There is no silicon channel, gate metal or fixed charge, and the layer was put at the interface by hand. The potentials have no explicit long-range electrostatics. PET-MAD's energies favour large dipoles more than r²SCAN's do, so it probably exaggerates differences between layers. The slab's free faces can set its gap. The melt's height is fixed by an assumed volume for each oxide, which the added thickness mostly repeats.", "note": "This is one small glass. Its step scatters from glass to glass by 0.6 to 1.2 V, depending on the layer, so only the mean of many is a prediction. A state's shares are as the DFT code divides it among the atoms, and another division would give other shares.", "zero_of_the_shifts": "The blank only adds HfO₂ to HfO₂, which should shift nothing, yet its vacuum step lies 0.26 ± 0.05 V from that of the stack with no layer, for an unknown cause. So the zero of these shifts is unsure by about that much, and those from the blank were mostly more negative than the measured ones. This layer's mean shift is negative from the blank and positive from the stack with no layer, so the calculation doesn't show which way it moves a threshold.", "threshold_shift_of_all_cells_V": {"mean": -0.151, "standard_error": 0.079, "cells": 128, "mean_from_the_stack_with_no_layer": 0.113}, "r2SCAN": {"vacuum_step_hafnia_less_silica_eV": -3.829, "slab_gap_eV": 0.759, "highest_filled_state_shares": {"O": 0.94, "Si": 0.06, "Hf": 0.0, "Lu": 0.0, "Sc": 0.0}, "lowest_empty_state_shares": {"O": 0.39, "Si": 0.01, "Hf": 0.39, "Lu": 0.01, "Sc": 0.2}, "threshold_shift_V": 2.406, "largest_force_left_eV_per_angstrom": 0.08, "dopants": {"Lu": {"effective_coordination_number": 5.19, "oxygen_bond_angstrom": 2.202, "share_of_its_oxygens_on_Si": 0.62, "share_of_its_oxygens_on_Hf": 0.48}, "Sc": {"effective_coordination_number": 5.08, "oxygen_bond_angstrom": 2.095, "share_of_its_oxygens_on_Si": 0.45, "share_of_its_oxygens_on_Hf": 0.6}}, "Si_O_Si_bridges": 41, "oxygens_on_one_Si": 14, "O_O_bonds": 0}, "structure_from_the_learned_potentials": {"cell_angstrom": [10.5, 10.5, 29.0], "elements": "O O Si O O O O O O Si Si O Si Si Si O O O Si O O O Si O O O Si Si O O Si O O O Si O Si O O Si O O O O O Si O Si O Si Si O O Si Si Si O O O O O Si O O O O Si Si O O O O Hf Hf O Hf O O Hf O Hf O O Hf Hf O Hf O Hf O O O O O O Hf O O O O O Hf O Hf O O Hf Hf O O Hf O O O O O O O O O Hf O O O O Hf O O Hf Hf Hf O O Hf O Hf Hf O O O O O Hf O O Lu O O O O Lu O Sc O Sc O O O Lu O Lu O Sc Sc", "tags": "10000100011111010100010000011110100100011101110110011100100100010010101011121212111122212122221111112211112121212221212212112212111122222222112211111111111111111111", "positions_angstrom": [[5.342, 4.411, 10.218], [2.27, 1.735, 8.446], [4.449, 5.534, 6.249], [8.019, 7.15, 5.256], [8.524, 3.012, 6.481], [1.459, 3.728, 7.379], [5.318, 6.712, 5.508], [0.569, 9.319, 8.696], [6.514, 10.289, 7.746], [2.924, 0.822, 9.637], [8.878, 6.83, 15.409], [5.718, 8.552, 9.781], [0.003, 1.191, 15.026], [1.082, 2.612, 11.228], [6.81, 8.898, 8.564], [9.541, 8.342, 15.148], [5.598, 1.404, 5.883], [8.31, 9.053, 9.211], [6.651, 0.181, 6.148], [6.735, 7.722, 7.454], [9.37, 0.597, 7.9], [8.628, 3.384, 13.891], [8.494, 4.187, 7.593], [1.124, 5.967, 8.372], [9.398, 8.479, 6.947], [2.342, 7.92, 7.225], [1.857, 1.486, 6.859], [0.685, 4.286, 8.614], [4.287, 1.037, 10.487], [4.446, 6.94, 14.127], [7.544, 4.568, 13.894], [7.057, 4.287, 8.294], [4.447, 4.414, 12.523], [2.818, 5.676, 6.155], [5.484, 4.293, 8.638], [1.131, 3.829, 10.171], [4.62, 2.615, 6.381], [8.17, 0.663, 5.712], [8.886, 5.684, 7.177], [5.206, 8.084, 11.248], [7.394, 7.174, 16.016], [5.878, 6.629, 11.649], [1.88, 10.378, 6.627], [3.639, 7.858, 11.751], [9.324, 0.943, 13.938], [3.132, 7.241, 13.234], [4.791, 5.529, 7.844], [2.98, 4.342, 13.142], [5.881, 9.095, 12.345], [1.972, 9.331, 7.86], [1.638, 6.504, 6.905], [7.006, 4.528, 12.36], [1.252, 0.18, 14.674], [5.658, 5.008, 11.648], [9.27, 1.555, 6.577], [6.573, 7.714, 5.834], [2.113, 8.135, 14.095], [0.367, 1.914, 6.3], [4.869, 4.063, 5.649], [10.107, 2.396, 11.892], [4.868, 2.918, 7.983], [9.285, 6.987, 6.295], [3.149, 9.836, 8.852], [6.35, 4.568, 14.978], [9.59, 3.572, 8.621], [6.321, 9.27, 5.362], [8.823, 2.093, 12.861], [9.541, 9.507, 8.203], [1.728, 1.182, 10.798], [3.066, 2.214, 6.062], [2.314, 5.803, 13.018], [0.346, 6.641, 5.904], [4.955, 4.328, 19.592], [8.386, 4.287, 19.633], [10.114, 0.4, 20.049], [3.152, 0.69, 22.207], [6.564, 0.421, 20.044], [8.402, 9.782, 21.728], [4.903, 9.448, 19.562], [6.651, 7.377, 23.741], [10.109, 1.62, 18.4], [10.15, 5.659, 20.096], [3.066, 8.362, 19.689], [6.687, 1.707, 18.388], [10.152, 5.938, 22.218], [3.148, 4.564, 23.691], [8.405, 3.273, 23.314], [3.226, 0.403, 20.014], [4.903, 8.525, 23.312], [6.684, 8.383, 19.747], [1.403, 7.054, 21.925], [4.9, 1.809, 21.921], [4.902, 7.056, 21.923], [3.15, 9.814, 23.675], [3.301, 1.371, 16.227], [8.418, 9.44, 19.681], [3.14, 3.804, 14.695], [1.421, 0.452, 18.201], [8.426, 2.835, 18.103], [10.268, 8.344, 19.775], [10.15, 7.376, 23.741], [3.152, 5.937, 22.218], [4.904, 0.339, 17.984], [1.398, 4.235, 19.654], [8.289, 0.32, 18.232], [8.422, 5.707, 18.226], [6.651, 5.94, 22.215], [3.119, 1.647, 18.304], [10.156, 2.124, 23.734], [3.162, 3.135, 19.715], [8.402, 8.528, 23.313], [4.863, 8.076, 17.957], [8.407, 4.532, 21.735], [1.406, 1.808, 21.916], [1.397, 9.78, 21.727], [5.138, 5.558, 17.938], [6.654, 9.82, 23.684], [1.428, 8.132, 17.507], [4.907, 9.781, 21.728], [10.157, 4.566, 23.692], [1.443, 9.52, 19.61], [3.152, 2.12, 23.741], [6.616, 5.654, 20.071], [1.258, 5.596, 18.171], [4.897, 4.53, 21.735], [4.901, 3.273, 23.316], [8.588, 8.304, 17.912], [6.652, 4.567, 23.686], [5.13, 0.453, 15.786], [3.238, 6.855, 18.166], [10.12, 6.847, 18.374], [3.24, 5.686, 19.912], [8.4, 7.057, 21.924], [10.154, 0.689, 22.208], [6.652, 2.127, 23.737], [1.402, 8.524, 23.312], [6.652, 0.691, 22.209], [3.154, 7.374, 23.744], [10.151, 9.818, 23.683], [8.403, 1.808, 21.921], [4.91, 2.998, 17.78], [10.208, 3.118, 19.833], [1.405, 3.273, 23.314], [1.402, 4.529, 21.733], [6.603, 3.141, 19.829], [6.324, 7.645, 14.077], [6.782, 1.275, 16.307], [1.355, 2.983, 17.827], [8.325, 6.068, 14.02], [2.102, 3.095, 12.519], [1.281, 4.512, 16.21], [0.722, 2.637, 15.066], [4.75, 4.497, 16.213], [6.215, 9.4, 15.234], [2.627, 1.749, 14.413], [7.463, 1.608, 12.193], [3.09, 5.645, 16.469], [10.085, 6.024, 16.144], [5.586, 0.733, 12.059], [9.892, 0.675, 16.423], [8.153, 9.782, 16.297], [4.515, 1.038, 13.91], [6.723, 6.947, 18.277], [1.053, 8.799, 15.529]]}, "structure_after_r2SCAN": {"cell_angstrom": [10.5, 10.5, 29.0], "elements": "O O Si O O O O O O Si Si O Si Si Si O O O Si O O O Si O O O Si Si O O Si O O O Si O Si O O Si O O O O O Si O Si O Si Si O O Si Si Si O O O O O Si O O O O Si Si O O O O Hf Hf O Hf O O Hf O Hf O O Hf Hf O Hf O Hf O O O O O O Hf O O O O O Hf O Hf O O Hf Hf O O Hf O O O O O O O O O Hf O O O O Hf O O Hf Hf Hf O O Hf O Hf Hf O O O O O Hf O O Lu O O O O Lu O Sc O Sc O O O Lu O Lu O Sc Sc", "tags": "10000100011111010100010000011110100100011101110110011100100100010010101011121212111122212122221111112211112121212221212212112212111122222222112211111111111111111111", "positions_angstrom": [[5.328, 4.435, 10.217], [2.27, 1.735, 8.446], [4.449, 5.534, 6.249], [8.019, 7.15, 5.256], [8.524, 3.012, 6.481], [1.501, 3.707, 7.342], [5.318, 6.712, 5.508], [0.569, 9.319, 8.696], [6.514, 10.289, 7.746], [3.008, 0.836, 9.568], [9.255, 7.05, 15.036], [5.67, 8.622, 9.713], [0.309, 1.327, 14.694], [1.289, 2.68, 11.124], [6.81, 8.898, 8.564], [9.857, 8.567, 14.762], [5.598, 1.404, 5.883], [8.303, 9.056, 9.227], [6.651, 0.181, 6.148], [6.735, 7.722, 7.454], [9.37, 0.597, 7.9], [8.851, 3.541, 13.713], [8.494, 4.187, 7.593], [1.124, 5.967, 8.372], [9.398, 8.479, 6.947], [2.342, 7.92, 7.225], [1.857, 1.486, 6.859], [0.718, 4.287, 8.525], [4.425, 1.081, 10.316], [4.684, 7.076, 14.066], [7.878, 4.8, 13.587], [7.057, 4.287, 8.294], [4.73, 4.616, 12.566], [2.818, 5.676, 6.155], [5.484, 4.293, 8.638], [1.219, 3.881, 10.096], [4.62, 2.615, 6.381], [8.17, 0.663, 5.712], [8.886, 5.684, 7.177], [5.269, 8.158, 11.185], [7.784, 7.346, 15.702], [6.024, 6.736, 11.545], [1.88, 10.378, 6.627], [3.738, 7.93, 11.731], [9.42, 1.074, 13.879], [3.326, 7.353, 13.235], [4.791, 5.529, 7.844], [3.218, 4.471, 13.027], [6.016, 9.174, 12.223], [1.972, 9.331, 7.86], [1.638, 6.504, 6.905], [7.293, 4.67, 12.078], [1.512, 0.375, 14.129], [5.858, 5.113, 11.535], [9.27, 1.555, 6.577], [6.573, 7.714, 5.834], [2.376, 8.291, 14.108], [0.367, 1.914, 6.3], [4.869, 4.063, 5.649], [10.372, 2.437, 11.886], [4.868, 2.918, 7.983], [9.285, 6.987, 6.295], [3.149, 9.836, 8.852], [6.68, 4.959, 14.653], [9.59, 3.572, 8.621], [6.321, 9.27, 5.362], [9.014, 2.219, 12.73], [9.541, 9.507, 8.203], [1.935, 1.224, 10.828], [3.066, 2.214, 6.062], [2.495, 5.911, 13.06], [0.346, 6.641, 5.904], [5.322, 4.511, 19.177], [8.765, 4.467, 19.222], [10.471, 0.581, 19.644], [3.535, 0.847, 21.8], [6.972, 0.607, 19.646], [8.784, 9.939, 21.321], [5.282, 9.64, 19.163], [7.033, 7.534, 23.334], [10.508, 1.804, 18.016], [10.515, 5.818, 19.716], [3.463, 8.543, 19.342], [7.072, 1.901, 17.963], [10.534, 6.095, 21.811], [3.53, 4.721, 23.285], [8.788, 3.43, 22.908], [3.633, 0.58, 19.62], [5.286, 8.682, 22.905], [7.066, 8.573, 19.316], [1.786, 7.211, 21.519], [5.283, 1.966, 21.514], [5.285, 7.213, 21.516], [3.532, 9.971, 23.268], [3.578, 1.345, 15.873], [8.79, 9.651, 19.257], [3.395, 3.87, 14.558], [1.81, 0.643, 17.874], [8.832, 3.038, 17.683], [10.612, 8.518, 19.464], [10.533, 7.533, 23.334], [3.534, 6.094, 21.811], [5.318, 0.554, 17.614], [1.774, 4.404, 19.254], [8.66, 0.544, 17.797], [8.794, 5.908, 17.853], [7.034, 6.097, 21.808], [3.503, 1.821, 17.919], [10.538, 2.281, 23.328], [3.549, 3.318, 19.336], [8.784, 8.685, 22.906], [5.208, 8.291, 17.556], [8.789, 4.689, 21.328], [1.788, 1.965, 21.509], [1.78, 9.937, 21.321], [5.49, 5.779, 17.554], [7.037, 9.977, 23.277], [1.741, 8.366, 17.284], [5.29, 9.938, 21.322], [10.539, 4.723, 23.285], [1.809, 9.656, 19.211], [3.534, 2.277, 23.334], [6.987, 5.83, 19.671], [1.599, 5.782, 17.808], [5.28, 4.687, 21.329], [5.284, 3.43, 22.909], [9.02, 8.537, 17.514], [7.035, 4.724, 23.279], [5.478, 0.623, 15.418], [3.61, 7.051, 17.804], [10.487, 7.055, 18.028], [3.611, 5.864, 19.526], [8.783, 7.214, 21.517], [10.536, 0.846, 21.801], [7.034, 2.284, 23.33], [1.785, 8.681, 22.906], [7.034, 0.848, 21.802], [3.537, 7.531, 23.337], [10.534, 9.975, 23.276], [8.786, 1.965, 21.514], [5.233, 3.201, 17.348], [10.585, 3.282, 19.452], [1.787, 3.43, 22.907], [1.785, 4.686, 21.326], [6.972, 3.33, 19.39], [6.584, 7.709, 13.853], [7.129, 1.488, 15.89], [1.737, 3.161, 17.469], [8.719, 6.256, 13.667], [2.383, 3.247, 12.349], [1.594, 4.705, 15.849], [0.954, 2.782, 14.821], [5.045, 4.748, 15.821], [6.526, 9.54, 14.945], [2.941, 1.829, 14.049], [7.696, 1.747, 12.0], [3.398, 5.853, 16.146], [10.455, 6.281, 15.806], [5.863, 0.791, 11.728], [10.457, 0.589, 16.1], [8.497, 10.012, 15.848], [4.836, 1.215, 13.574], [7.096, 7.135, 17.859], [1.267, 9.164, 15.354]]}, "run_times": ["melt and quench of 2 cells with the learned potential PET-MAD, 64 runs (164 atoms): 2,068 to 5,318 s each on 4 vCPUs (AMD EPYC, Intel Xeon).", "r²SCAN relaxation, 128 runs (164 atoms): 130 to 958 s each on 16 vCPUs (AMD EPYC, Intel Xeon).", "HSE06 single point, 4 runs (164 atoms): 495 to 709 s each on 16 vCPUs (AMD EPYC)."]}